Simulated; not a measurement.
{"formula": "Ag6Zn", "space_group": "R-3m", "property": "optical response and colour of a metal", "method": {"name": "r²SCAN", "program": "dft", "known_error": "In our tests on 21 metals, its reflectance near 633 nm missed the measured one by 4 percentage points in the median, but by 19 to 28 in copper, TiN and AuAl₂, and in an earlier test by 38 in VN."}, "notes": ["The spectrum is that of independent particles, without local fields or spin–orbit coupling. The free electrons' damping isn't calculated, but taken as 0.1 eV. The transitions between bands are smeared by 0.1 eV, and their lifetimes, which would smooth peaks and dips, are left out.", "A reflectance is a flat surface's at normal incidence, and the colour is that of its mirror reflection in daylight. They and ε are means over polarisations. The film is free-standing and has that mean ε, and the sunlight is AM1.5G. The sphere is far smaller than the wavelength, and a value for a range is a mean over photon energy.", "r²SCAN puts the filled d bands of Ag too high, so any transitions from them begin too low, in a true metal by some tenths of an eV.", "The lowest plasmon is taken as the first energy at which ε₁ rises through zero with an ε₂ under 2, or under 5 if that zero is sharp."], "structure": {"cell": {"a": 4.577, "c": 19.558}, "sites": [["Ag", "6c", 0, 0, 0.1401], ["Ag", "6c", 0, 0, 0.2875], ["Ag", "6c", 0, 0, 0.4289], ["Zn", "3a", 0, 0, 0]], "relaxed_in": "r²SCAN", "starting_structure": "a calculated one from the Alexandria database"}, "values": {"unscreened_plasma_energy_of_free_electrons_eV": 8.82, "least_unscreened_plasma_energy_over_polarisations_eV": 8.53, "polarisation_of_plasmon_and_onset": "none, as they are those of the mean ε", "lowest_plasmon_eV": null, "interband_onset_eV": null, "reflectance_percent": {"450 nm": 92, "550 nm": 95, "633 nm": 96, "650 nm": 96}, "permittivity_at_633_nm": {"ε1": -19, "ε2": 1.8}, "interband_ε2": {"0.5 eV": 25, "0.75 eV": 13, "1 eV": 5.3, "1.25 eV": 2.6, "1.5 eV": 1.6, "2 eV": 0.74, "3 eV": 0.4, "5 eV": 3.7}, "plasmonic_quality_−ε1/ε2_at_633_nm": 11, "colour_CIELAB": {"L*": 98, "a*": -1, "b*": 2, "C*": 2}, "sunlight_absorbed_by_an_opaque_piece_percent": 7, "daylight_through_a_10_nm_film_percent": 54, "width_of_hyperbolic_range_eV": 0.0, "absorption_of_a_small_sphere_in_water_um2_per_um3": {"400 to 700 nm": 52, "700 to 1350 nm": 0.47}, "mean_interband_ε2_from_800_to_2500_nm": 8.1}, "ground_state": {"method": "r²SCAN", "program": "dft", "energy_above_hull_meV_per_atom": 39, "magnetic_order": "none"}, "notes_on_the_results": {"notes": ["The free electrons' plasma energy is 8.82 eV (9.0 across c and 8.5 along c). The mean ε₁ first rises through zero at 3.36 eV, but with an ε₂ of 2.9 that is too damped to count as a plasmon. With such a loss a zero counts only if its width is under a fifth of its energy, and this one's width is 1.67 eV. The mean ε has no plasmon up to 23 eV.", "Up to 8 eV, the mean ε₂ of the transitions between bands has a local peak of 5.0 at 4.1 eV. It is already over 1 at 0.3 eV, the lowest energy that is looked at, so no onset is given. But it falls under 1 higher up. Counting only energies below 5 eV, it stays there longest from 1.78 eV, and that stretch ends at 3.17 eV.", "Between 0.5 and 5 eV, a small sphere of it in water absorbs with its most prominent peak at 2.97 eV, where its cross-section for each volume is 383 μm² per μm³ and ε is −3.6 + 0.64i for the polarisation that absorbs most. The sphere's plasmon needs ε₁ near −3.5 and a small ε₂.", "From 6.67 eV to 6.87 eV, ε₁ is negative for one polarisation and positive for another, and that is the widest of several such stretches. But to count as hyperbolic it has to be larger in size than ε₂ in both, and no such range is 0.05 eV wide. Within that stretch it comes nearest at 6.74 eV, where ε is −0.08 + 2.3i across c and 0.07 + 2.2i along c."]}, "run_times": {"this_property": ["r²SCAN single point with independent-particle optics (7 atoms, 675 k-points, 102 bands, k·p interpolation between the k-points): 61 s on 4 vCPUs (AMD EPYC)."]}}